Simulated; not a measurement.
{"formula": "Pd3P2Se6S2", "space_group": "P-3m1", "property": "band gap under pressure", "method": {"name": "r²SCAN+rVV10, from cells of slightly less and more volume with the shape and atoms relaxed, at 0 K", "program": "dft", "known_error": "In our tests of r²SCAN on nine mostly stiff crystals without moments, the gap's dE/d ln V was on average 1.0 eV from the measured one and its dE/dP 7 meV per GPa, though a soft crystal's error per GPa can be many times that."}, "notes": ["Its molecules, chains or layers are only weakly bound to one another, so the modulus, and any slope per GPa, is rough.", "The remaining notes are on the crystal's structure and ground state.", "The gap in r²SCAN+rVV10 is typically 20 to 30% too narrow, by our tests."], "values": {"gap_slope_with_pressure_meV_per_GPa": -204, "gap_slope_with_log_volume_eV": 3.78, "least_direct_gap_slope_with_log_volume_eV": 3.45, "hydrostatic_bulk_modulus_GPa": 18.5}, "structure": {"cell": {"a": 7.149, "c": 7.353}, "sites": [["Pd", "3e", 0.5, 0, 0], ["P", "2d", "1/3", "2/3", 0.35], ["Se", "6i", 0.175, 0.825, 0.1923], ["S", "2d", "1/3", "2/3", 0.6109]], "relaxed_in": "r²SCAN+rVV10", "starting_structure": "a calculated one, made by putting other elements into a structure from the Materials Project or the Crystallography Open Database and relaxing it with the learned potential PET-OMat"}, "ground_state": {"method": "r²SCAN+rVV10", "program": "dft", "energy_above_hull_meV_per_atom": 13, "band_gap_eV": 1.42, "magnetic_order": "none"}, "notes_on_the_results": {"notes": ["With 2% less and more volume (steps of 0.02 in ln V), and the shape and atoms relaxed, the pressure changes by +0.40 and −0.34 GPa, which is a bulk modulus of 18.5 GPa. Each 1% of volume changes a by 0.34% and c by 0.31%.", "The r²SCAN+rVV10 gap changes by −76 meV when squeezed and by +75 meV when stretched, so dE/d ln V is 3.78 eV and dE/dP is −204.4 meV per GPa.", "The least direct gap changes by −70 meV when squeezed and by +67 meV when stretched, so its dE/d ln V is 3.45 eV and its dE/dP is −186.3 meV per GPa."]}, "run_times": {"this_property": ["r²SCAN+rVV10 relaxation in a fixed cell, 5 runs (13 atoms, 135 k-points): from 7 s (1 step) to 20 s (5 steps) on 16 vCPUs (AMD EPYC), summing to 66 s.", "r²SCAN+rVV10 single point with band energies, 3 runs (13 atoms, bands at 22 k-points): from 15 s to 19 s (both of those: 36 k-points) on 4 vCPUs (AMD EPYC), summing to 52 s.", "Together these used 21 vCPU-minutes."]}}